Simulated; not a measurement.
{"formula": "Ca2Ni4GaGe3", "space_group": "P-4m2", "property": "plasma frequency and Fermi velocity", "method": {"name": "r²SCAN", "program": "The DFT code and BoltzTraP2 26.3.1", "known_error": "In our tests on 28 metals, its plasma frequencies missed the measured ones by 13% in the median and were mostly too high, most of all in the magnets Fe and FeSn, at 1.7 and 2.6 times the measured."}, "notes": ["BoltzTraP2 interpolated the bands from 315 irreducible k-points. The sums over the Fermi surface are at 300 K, without spin–orbit coupling. The plasma frequency is Drude's, unscreened. All electrons are taken to have one mean free path λ, which isn't calculated. Correlations that make electrons heavier are left out."], "values": {"plasma_frequency_eV": 4.67, "rms_fermi_velocity_1e5_m_per_s": 4.72, "resistivity_times_mean_free_path_1e-16_ohm_m2": 11.0, "lowest_plasma_frequency_eV": 3.74, "highest_plasma_frequency_eV": 5.08, "resistivity_times_mean_free_path_along_best_axis_1e-16_ohm_m2": 9.05, "resistivity_times_mean_free_path_along_worst_axis_1e-16_ohm_m2": 19.5}, "structure": {"cell": {"a": 4.074, "c": 9.716}, "sites": [["Ca", "2g", 0, 0.5, 0.2477], ["Ni", "1a", 0, 0, 0], ["Ni", "1b", 0.5, 0.5, 0], ["Ni", "2g", 0, 0.5, 0.6313], ["Ga", "1c", 0.5, 0.5, 0.5], ["Ge", "1d", 0, 0, 0.5], ["Ge", "2g", 0, 0.5, 0.8751]], "relaxed_in": "r²SCAN", "starting_structure": "a calculated one from the Alexandria database"}, "ground_state": {"method": "r²SCAN", "program": "dft", "energy_above_hull_meV_per_atom": 12, "magnetic_order": "none"}, "notes_on_the_results": {"notes": ["The plasma frequency is 5.08 eV in the ab plane and 3.74 along c, with a root mean square of 4.67. On their own k-mesh, these sums have 0.60 states per eV and atom at the Fermi level.", "The resistivity times λ is 9.05 × 10⁻¹⁶ Ω m² in the ab plane and 19.5 along c, with a harmonic mean of 11.0."]}, "run_times": {"this_property": ["r²SCAN single point with band energies (10 atoms, 294 k-points, bands at 56 k-points): 25 s on 4 vCPUs (AMD EPYC).", "r²SCAN single point with band energies, 4 runs (10 atoms, 294 k-points): from 13 s (bands at 135 k-points) to 26 s (bands at 320 k-points) on 16 vCPUs (AMD EPYC), summing to 88 s.", "BoltzTraP2, band interpolation and Boltzmann transport, 3 runs (10 atoms, 8 bands): from 5 s (315 irreducible k-points) to 7 s (135 irreducible k-points) on 4 vCPUs (AMD EPYC), summing to 18 s.", "Together these used 26 vCPU-minutes."]}}